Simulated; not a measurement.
{"formula": "Y3PtGe2", "space_group": "Pnma", "property": "Bader charges", "method": {"name": "r²SCAN, with Bader's analysis of the density", "program": "our DFT code", "known_error": "In our tests on over 100 crystals, our DFT code's and VASP's mean charges of an element differed by 0.01 e in the median, and by about 0.3 e at most, in perchlorates, where our DFT code's match a calculation with all the electrons."}, "notes": ["Sites are numbered by element in the order of the structure's list, and are given only where an element's atoms differ by 0.05 e or more.", "A Bader charge is not an oxidation state: in a salt it's usually smaller, and in an alloy it also counts how the atoms share the space.", "Our own script averages the atoms' charges, and gives any maximum of the density on a bond between two like atoms of a non-metal or metalloid to those atoms.", "Electrons between the atoms, as in an electride, count as an atom's unless the density has a maximum there.", "The values leave out spin–orbit coupling."], "caution": "The crystal's structure or ground state is in some doubt; see the notes after the results.", "structure": {"cell": {"a": 11.568, "b": 4.27, "c": 11.397}, "sites": [["Y", "4c", 0.0569, 0.25, 0.1265], ["Y", "4c", 0.2182, 0.25, 0.8068], ["Y", "4c", 0.3795, 0.25, 0.0572], ["Pt", "4c", 0.1277, 0.25, 0.3705], ["Ge", "4c", 0.3124, 0.25, 0.5024], ["Ge", "4c", 0.4893, 0.25, 0.808]], "relaxed_in": "r²SCAN", "starting_structure": "a calculated one from the Alexandria database"}, "values": {"mean_charges_e": {"Y": 1.63, "Pt": -1.79, "Ge": -1.55}, "charges_of_unlike_sites_e": {"Ge1": -1.79, "Ge2": -1.32}, "mean_basin_volumes_Å3": {"Y": 17.2, "Pt": 27.4, "Ge": 30.8}}, "ground_state": {"method": "r²SCAN", "program": "our DFT code", "energy_above_hull_meV_per_atom": 39, "magnetic_order": "ferromagnetic", "kind_of_order_is_decided_in_this_method": false}, "notes_on_the_results": {"notes": ["The remaining notes are on the crystal's structure and ground state.", "The magnetic order is undecided, since a rougher run with opposed spins, which are slight within the atomic spheres, ended near or below parallel spins and wasn't followed up. DFT often gives a metal weak moments that the real one lacks, so this one's may not be real."]}, "run_times": {"this_property": ["Our DFT code, r²SCAN single point with Bader charges (24 atoms, 144 k-points, spin-polarised): 69 s on 16 vCPUs (AMD EPYC)."]}}